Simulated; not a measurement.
{"formula": "C9H10EuNO12", "space_group": "P-1", "property": "magnetic ground state among collinear orders", "method": {"name": "r²SCAN+rVV10", "program": "dft", "known_error": "On compounds whose moments are Eu's in our tests, it told rightly whether a magnet has a net moment or is an antiferromagnet in 40 of 65, gave a net moment to 25 of the 51 antiferromagnets, and gave moments to all 6 that have no magnetic order. Its competing phases and elements may have used any of our builds. Put on one zero, their energies agreed within 0.13 meV per atom in nine of ten, but about one magnetic run in fifty ended in another state."}, "notes": ["The moments are spins alone, and a site's is that within a sphere whose radius is about 0.4 of its atom's shortest bond.", "r²SCAN puts Eu's filled 4f levels too high, which narrows the gap of a compound of divalent Eu or closes it, and its volume can be 5% too small. It also binds trivalent Eu too weakly, by about 0.6 eV for each Eu atom beyond its usual error, in our test against measurement.", "Beside the open 4f shell of trivalent Ce, Eu or Yb, the gap in r²SCAN+rVV10 usually opens at the 4f levels, and was 4 to 8 times too narrow in our tests on five oxides."], "caution": "Some of these results are doubtful; see the notes after them.", "structure": {"cell": {"a": 8.688, "b": 9.438, "c": 8.945, "alpha": 75.24, "beta": 86.19, "gamma": 66.82}, "sites": [["N", "2i", 0.0491, 0.2379, 0.4469], ["H", "2i", 0.2107, 0.95, 0.924], ["H", "2i", 0.2131, 0.6489, -0.0018], ["H", "2i", 0.2417, 1.0055, 0.0653], ["H", "2i", 0.3618, 0.608, 0.8229], ["H", "2i", 0.3666, 0.6924, 0.3479], ["H", "2i", 0.3063, 0.2621, -0.0659], ["H", "2i", 0.3346, 0.4555, 0.9327], ["H", "2i", 0.4097, 0.0295, 0.849], ["H", "2i", 0.4375, 0.1337, 0.6879], ["H", "2i", 0.5057, 0.8112, 1.004], ["Eu", "2i", 0.3224, 0.1864, 0.3115], ["C", "2i", -0.0117, 0.1187, 0.2652], ["C", "2i", 0.0227, 0.2976, 0.5701], ["C", "2i", 0.0651, 0.8015, 0.6035], ["C", "2i", 0.1275, 0.6723, 0.354], ["C", "2i", 0.1587, 0.6065, 0.2145], ["C", "2i", 0.1744, 0.3055, 0.6335], ["C", "2i", 0.2181, 0.7784, 0.5328], ["C", "2i", 0.2494, 0.7111, 0.4067], ["C", "2i", 0.35, 0.8209, 0.5878], ["O", "2i", 0.1017, 0.9408, 0.7728], ["O", "2i", 0.1694, 0.3265, 0.7649], ["O", "2i", 0.1666, 0.7073, 0.0904], ["O", "2i", 0.128, 0.1161, 0.2079], ["O", "2i", 0.186, 0.4658, 0.2234], ["O", "2i", 0.2978, 0.9584, 0.981], ["O", "2i", 0.2819, 0.5704, 0.886], ["O", "2i", 0.3022, 0.2765, 0.5485], ["O", "2i", 0.3695, 0.9448, 0.5156], ["O", "2i", 0.4485, 0.7216, 0.6986], ["O", "2i", 0.3793, 0.2562, 0.0168], ["O", "2i", 0.4954, 0.0408, 0.7732]], "relaxed_in": "r²SCAN+rVV10", "starting_structure": "a measured one from the Crystallography Open Database"}, "values": {"magnetic_order": "ferromagnetic", "kind_of_order_is_decided_in_this_method": false, "net_moment_μB_per_formula_unit": 6.0, "magnetisation_T": 0.21, "site_moments_μB": {"Eu": 5.98}, "list_of_orders": [{"order": "parallel spins", "energy_meV_per_magnetic_atom": 0}, {"order": "spins opposed in none of the Eu–Eu pairs at 4.48 Å, all at 7.22 Å, all at 7.66 Å and none at 7.88 Å", "energy_meV_per_magnetic_atom": 0.0}, {"order": "spins opposed in none of the Eu–Eu pairs at 4.48 Å, none at 7.22 Å, all at 7.66 Å and none at 7.88 Å", "energy_meV_per_magnetic_atom": 0.0}, {"order": "spins opposed in none of the Eu–Eu pairs at 4.48 Å, all at 7.22 Å, none at 7.66 Å and none at 7.88 Å", "energy_meV_per_magnetic_atom": 0.0}, {"order": "spins opposed in all of the Eu–Eu pairs at 4.48 Å, none at 7.22 Å, all at 7.66 Å and all at 7.88 Å", "energy_meV_per_magnetic_atom": 0.4}]}, "ground_state": {"method": "r²SCAN+rVV10", "program": "dft", "energy_above_hull_meV_per_atom": 112}, "notes_on_the_results": {"notes": ["By their coarse meshes of k-points, the list's energies can be several meV off.", "The lowest orders that were compared lie within 1 meV per magnetic atom of each other, so in this method the crystal would order only below about 10 K, if at all, unless other pairs of spins couple more strongly.", "The crystal's relaxation moved far from the starting structure.", "Its Eu has a moment of about 6 μB, which marks it as trivalent, or nearly so. The real trivalent ion has no moment in its ground state, since its orbital moment, which is left out here, cancels its spin. r²SCAN+rVV10 also puts its one empty majority-spin 4f level at or just above the Fermi level, which closes any real gap or makes it far too narrow.", "The magnetic order is undecided, since the lowest states are too close to rank with confidence. One of them has opposed spins and no net moment, and the values are for another.", "This is the lowest state found from 21 collinear starts. The list's distances and energies, per Eu, are from rougher runs with fewer k-points, on the structure relaxed from parallel spins. With the full k-points, and relaxed only where that promised a gain, the best other state lies within 0.1 meV per Eu of it. The list leaves out further states, from +0.1 up."]}}